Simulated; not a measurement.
{"formula": "In(SH)Se", "space_group": "Cmc2_1", "property": "effective masses", "method": {"name": "r²SCAN+rVV10 without spin–orbit coupling or phonons, as the bare bands' conductivity masses, averaged over each edge's carriers at 300 K", "program": "The DFT code and BoltzTraP2 26.3.1", "known_error": "In our tests against HSE06 with spin–orbit coupling, r²SCAN's mean masses were 8% off for the electrons of 12 semiconductors and 13% off for the holes of nine, which were mostly too light."}, "notes": ["The layers lie in the ac plane.", "A carrier's mass is the harmonic mean over directions.", "The distance to the next band is the least at one k-point, among the states within 0.1 eV of the edge.", "Coordinates of k are in the reciprocal axes of the conventional cell.", "The remaining notes are on the crystal's structure and ground state.", "The gap in r²SCAN+rVV10 is typically 20 to 30% too narrow, by our tests."], "caution": "The crystal's structure or ground state is in some doubt; see the notes after the results.", "values": {"electron_mass_mₑ": 0.36, "electron_masses_by_direction_mₑ": {"along a": 0.3, "along b": 0.39, "along c": 0.43}, "electron_mass_within_layers_mₑ": 0.35, "electron_density_of_states_mass_mₑ": 0.44, "effective_density_of_conduction_states_at_300_K_per_cm3": 7.2e+18, "conduction_bottom_at": "Γ", "distance_to_the_next_conduction_band_eV": 0.05, "hole_mass_mₑ": 0.65, "hole_masses_by_direction_mₑ": {"along a": 0.24, "along c": 2.9, "along b": 14}, "hole_mass_within_layers_mₑ": 0.44, "hole_density_of_states_mass_mₑ": 1.9, "effective_density_of_valence_states_at_300_K_per_cm3": 6.8e+19, "valence_top_at": "zone-boundary point k = (0, 1, 0)", "distance_to_the_next_valence_band_eV": 0.12}, "structure": {"cell": {"a": 3.782, "b": 14.388, "c": 6.194}, "sites": [["In", "4a", 0, 0.1928, 0], ["H", "4a", 0, 0.4762, 0.413], ["Se", "4a", 0, 0.177, 0.5769], ["S", "4a", 0, 0.4264, 0.5995]], "relaxed_in": "r²SCAN+rVV10", "starting_structure": "a calculated one, made by putting other elements into a structure from the Materials Project or the Crystallography Open Database and relaxing it with the learned potential PET-OMat"}, "ground_state": {"method": "r²SCAN+rVV10", "program": "dft", "energy_above_hull_meV_per_atom": 4, "magnetic_order": "none"}, "notes_on_the_results": {"notes": ["The remaining notes are on the crystal's structure and ground state.", "The crystal's relaxation moved far from the starting structure."]}, "run_times": {"this_property": ["r²SCAN+rVV10 single point with band energies (8 atoms, 48 k-points, bands at 80 k-points): 11 s on 4 vCPUs (AMD EPYC).", "r²SCAN+rVV10 single point with band energies, 5 runs (8 atoms, 48 k-points): from 8 s (bands at 222 k-points) to 11 s (bands at 209 k-points) on 16 vCPUs, summing to 46 s.", "BoltzTraP2, band interpolation and Boltzmann transport (8 atoms, 4 bands, 724 irreducible k-points): 44 s on 4 vCPUs (AMD EPYC).", "Together these used 16 vCPU-minutes."]}}